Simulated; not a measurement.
{"formula": "FeNb3Se6", "space_group": "P6_322", "property": "electric field gradients and quadrupole couplings", "method": {"name": "r²SCAN", "program": "dft", "known_error": "These runs use the DFT code's usual PAW data, as the ground state did."}, "notes": ["The gradients are for atoms at rest. Vzz is the tensor's principal value of largest size. A coupling is the size of eQVzz/h, for the isotope's tabulated quadrupole moment Q (Stone, IAEA, INDC(NDS)-0833, 2021). A site's number counts its element's sites in the structure's order.", "The remaining notes are on the crystal's structure and ground state.", "Without a U, r²SCAN can turn an insulating sulfide or selenide with moments into a metal, as r²SCAN did GaV₄S₈ in our tests, though most such metals had no gap in HSE06 either.", "r²SCAN can give a metal moments that are too large, or that the real one lacks, and can choose the wrong order.", "r²SCAN puts the magnetic metals Cr, Fe and Co too low in energy beside many of their compounds, so this crystal's energy above the hull may be too high."], "caution": "Some of these results are doubtful; see the notes after them.", "values": {"sites": {"Fe": {"Vzz_1e21_V_per_m2": null}, "Nb1": {"Vzz_1e21_V_per_m2": -3.89, "asymmetry": 0.02, "Vzz_axis": "along c", "isotope": "93Nb", "quadrupole_coupling_size_MHz": 30.1, "highest_NQR_line_MHz": 5.02}, "Nb2": {"Vzz_1e21_V_per_m2": -4.01, "asymmetry": 0.03, "Vzz_axis": "along c", "isotope": "93Nb", "quadrupole_coupling_size_MHz": 31.0, "highest_NQR_line_MHz": 5.17}, "Se": {"Vzz_1e21_V_per_m2": 6.77, "asymmetry": 0.55}}}, "structure": {"cell": {"a": 6.053, "c": 12.846}, "sites": [["Fe", "2c", "1/3", "2/3", 0.25], ["Nb", "2a", 0, 0, 0], ["Nb", "4f", "1/3", "2/3", 0.0002], ["Se", "12i", 0.0036, 0.3334, 0.8709]], "relaxed_in": "r²SCAN", "starting_structure": "a calculated one from the Materials Project"}, "ground_state": {"method": "r²SCAN", "program": "dft", "energy_above_hull_meV_per_atom": 5, "magnetic_order": "antiferromagnetic"}, "notes_on_the_results": {"notes": ["In 10²¹ V/m², Vzz comes out as −11.8 (asymmetry 0.93) at Fe. That isn't given as a value, since it changes much with the k-points.", "At Nb1, a coarser mesh of k-points changes the gradient by 7%.", "At Nb2, a coarser mesh of k-points changes the gradient by 17%.", "At Se, a coarser mesh of k-points may change the gradient by up to a quarter, or by 0.04 × 10²¹ V/m² where it is small.", "The gradients are those of the magnetic state, whose order, uneven filling of the orbitals or slight distortion can give a site a gradient or an asymmetry that the structure's symmetry forbids. Where it makes a site's atoms differ, the largest is given. Vzz runs from +6.01 to +6.77 at Se. An NQR line leaves out the hyperfine field of that order, which would split it.", "Where the asymmetry is near 1, Vzz's sign and axis say little.", "The remaining notes are on the crystal's structure and ground state.", "In its magnetic order, a distortion shifts atoms by up to 0.02 Å, which is averaged out in the structure that is given."]}, "run_times": {"this_property": ["r²SCAN single point with electric field gradients (40 atoms, 120 k-points, spin-polarised): 4.4 min on 16 vCPUs (Intel Xeon).", "r²SCAN single point with electric field gradients on a coarser k-mesh as a check (40 atoms, 72 k-points, spin-polarised): 3.9 min on 16 vCPUs (Intel Xeon).", "Together these used 2.2 vCPU-hours."]}}